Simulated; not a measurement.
{"formula": "La2Pd3Si3", "space_group": "Pmmn", "property": "relaxed structure and formation energy", "method": {"name": "r²SCAN", "program": "dft", "known_error": "On alloys and other crystals with few anions or none in our tests, it missed measured formation enthalpies by 0.05 eV per atom and volumes by 1.5% on average. Its competing phases and elements may have used any of our builds. Put on one zero, their energies agreed within 0.13 meV per atom in nine of ten, but about one magnetic run in fifty ended in another state."}, "notes": ["A learned potential took the relaxation's first steps, and DFT finished it. No distortion of lower symmetry was looked for, except any that an order of spins or orbitals brings, so the crystal may be unstable against one.", "The hull is built from a list of measured and predicted phases of these elements, in the same method. Most of those were relaxed by a learned potential and then loosely by DFT, which in a few left the potential's cell as it was.", "In our tests the cohesive energies of 22 transition metals missed by 0.4 eV per atom on average, and a compound carries its elements' errors in proportion.", "The states at the Fermi level are averaged over about 0.1 eV.", "A label such as La1 counts that element's sites, in the structure's order.", "The formation energy is relative to double hcp La, fcc Pd (ferromagnetic in r²SCAN, unlike the real metal; the moments lower that metal by about 10 meV per Pd atom) and diamond Si.", "Our list of phases has no other structure of this formula, so none was compared."], "structure": {"origin_choice": 2, "cell": {"a": 4.283, "b": 4.269, "c": 17.327}, "sites": [["La", "2a", 0.25, 0.25, 0.147], ["La", "2b", 0.25, 0.75, 0.3546], ["Pd", "2a", 0.25, 0.25, 0.5022], ["Pd", "2a", 0.25, 0.25, 0.7856], ["Pd", "2b", 0.25, 0.75, 0.0027], ["Si", "2a", 0.25, 0.25, 0.9272], ["Si", "2b", 0.25, 0.75, 0.5728], ["Si", "2b", 0.25, 0.75, 0.7121]], "relaxed_in": "r²SCAN", "before_relaxation": {"source": "a calculated one from the Open Quantum Materials Database", "space_group": "Pmmn", "origin_choice": 2, "cell": {"a": 4.265, "b": 4.266, "c": 17.389}, "sites": [["La", "2a", 0.25, 0.25, 0.1468], ["La", "2b", 0.25, 0.75, 0.3551], ["Pd", "2a", 0.25, 0.25, 0.5023], ["Pd", "2a", 0.25, 0.25, 0.7846], ["Pd", "2b", 0.25, 0.75, 0.0025], ["Si", "2a", 0.25, 0.25, 0.9257], ["Si", "2b", 0.25, 0.75, 0.5742], ["Si", "2b", 0.25, 0.75, 0.7124]]}}, "values": {"formation_energy_eV_per_atom": -0.982, "energy_above_hull_meV_per_atom": 0, "cohesive_energy_eV_per_atom": 5.25, "band_gap_eV": 0.0, "states_at_fermi_level_per_eV_per_atom": 0.57, "unenhanced_sommerfeld_coefficient_mJ_per_K2_per_mol_of_atoms": 1.35, "density_g_per_cm3": 7.14, "volume_Å3_per_atom": 19.8, "magnetic_order": "none", "dimensions_of_bonding": 3, "is_polar": false, "nearest_neighbours_Å": {"Si–Si": 2.41, "Pd–Si": 2.45, "La–Pd": 3.24, "La–Si": 3.24}, "neighbours": {"La1": "8 Pd (4 at 3.24, 2 at 3.29 and 2 at 3.36 Å) and 6 Si (2 at 3.25 and 4 at 3.29 Å) [1 more Si at 3.81 Å]", "La2": "8 Si (4 at 3.24 and 4 at 3.27 Å) and 6 Pd (2 at 3.24, 2 at 3.28 and 2 at 3.33 Å) [1 more Si at 3.78 Å]", "Pd1 and Pd3": "4 Si at 2.46 to 2.51 Å, 4 Pd at 3.02 Å and 4 La at 3.28 to 3.36 Å", "Pd2": "3 Si (1 at 2.45 and 2 at 2.49 Å) and 6 La at 3.24 Å", "Si1": "5 Pd (1 at 2.45, 2 at 2.46 and 2 at 2.50 Å) and 4 La at 3.29 Å [1 more La at 3.81 Å]", "Si2": "1 Si at 2.41 Å, 4 Pd (2 at 2.46 and 2 at 2.51 Å) and 4 La at 3.27 Å [1 more La at 3.78 Å]", "Si3": "1 Si at 2.41 Å, 2 Pd at 2.49 Å and 6 La (4 at 3.24 and 2 at 3.25 Å)"}, "lowest_mixture_of_other_formulas": [{"formula": "La3Pd4Si4", "space_group": "Immm", "share_of_atoms": 0.688, "formation_energy_eV_per_atom": -0.985, "structure_is_from": "the Materials Project"}, {"formula": "LaPd2Si2", "space_group": "I4/mmm", "share_of_atoms": 0.312, "formation_energy_eV_per_atom": -0.958, "structure_is_from": "the Materials Project"}], "energy_above_that_mixture_meV_per_atom": -6}, "notes_on_the_results": {"notes": ["The relaxed crystal is itself among the listed phases, one from OQMD.", "No lower state came from starting with parallel or opposed spins."]}, "run_times": {"relaxation_and_ground_state": ["The learned potential PET-MAD, first guess at the structure, which DFT may not use (16 atoms): 19 s on 4 vCPUs (AMD EPYC).", "r²SCAN single point, 3 runs (16 atoms): from 20 s (96 k-points, light settings) to 26 s (32 k-points, spin-polarised) on 4 vCPUs (AMD EPYC), summing to 69 s.", "r²SCAN single point, 10 runs: from 11 s (16 atoms, 98 k-points, spin-polarised, light settings) to 29 s (32 atoms, 48 k-points, spin-polarised, light settings) on 16 vCPUs (AMD EPYC), summing to 2.8 min.", "r²SCAN relaxation, 2 runs (16 atoms, 5 steps): 19 s (140 k-points) and 28 s (256 k-points) on 16 vCPUs (AMD EPYC).", "r²SCAN single point with band energies (16 atoms, 160 k-points, bands at 160 k-points): 19 s on 16 vCPUs (AMD EPYC).", "Together these used 68 vCPU-minutes."]}}